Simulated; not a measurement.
{"formula": "SrZr(PO4)2", "space_group": "P-1", "property": "spin–orbit splittings at the band edges", "method": {"name": "r²SCAN with spin–orbit coupling", "program": "dft", "known_error": "In our tests on 11 semiconductors with no atom heavier than tellurium, r²SCAN's split-off energies were typically 5% under the measured ones (in Carrier and Wei, arXiv:cond-mat/0403409), while its gaps are usually too narrow, and its spin splittings have had only one test against measurement (Sakano et al., arXiv:1205.3005)."}, "notes": ["The bands, and so the gap, were made self-consistent with spin–orbit coupling, with no atom moved.", "The crystal has an inversion, which with time reversal keeps every level twofold, so no band's spins are split.", "Coordinates of k are in the reciprocal axes of the conventional cell.", "The remaining notes are on the crystal's structure and ground state.", "The gap in r²SCAN is typically 20 to 30% too narrow, by our tests."], "structure": {"cell": {"a": 5.142, "b": 7.754, "c": 7.908, "alpha": 92.61, "beta": 95.96, "gamma": 90.33}, "sites": [["Sr", "2i", 0.1982, 0.0239, 0.2702], ["Zr", "2i", 0.1611, 0.5267, 0.2225], ["P", "2i", 0.285, 0.2493, 0.8719], ["P", "2i", 0.2997, 0.7099, 0.6251], ["O", "2i", 0.0622, 0.686, 0.7286], ["O", "2i", 0.0882, 0.2575, 0.7089], ["O", "2i", 0.1922, 0.4175, 0.9663], ["O", "2i", 0.2389, 0.0872, 0.9607], ["O", "2i", 0.2695, 0.5802, 0.4733], ["O", "2i", 0.31, 0.8971, 0.5776], ["O", "2i", 0.4297, 0.7266, 0.168], ["O", "2i", 0.4513, 0.3333, 0.2596]], "relaxed_in": "r²SCAN", "starting_structure": "a calculated one from the Materials Project"}, "values": {"r²SCAN_gap_without_the_coupling_eV": 4.87, "r²SCAN_gap_with_the_coupling_eV": 4.86, "valence_top_at": "zone-boundary point k = (0, 0.5, 0)", "conduction_bottom_at": "zone-boundary point k = (0, 0, 0.5)", "valence_spin_splitting_meV": 0, "valence_spin_splitting_coefficient_α_eV_Å": 0, "conduction_spin_splitting_meV": 0, "conduction_spin_splitting_coefficient_α_eV_Å": 0}, "ground_state": {"method": "r²SCAN", "program": "dft", "energy_above_hull_meV_per_atom": 5, "magnetic_order": "none"}, "notes_on_the_results": {"notes": ["Without the coupling, neither edge is a threefold level that lies clear of the other bands, so no split-off energy is given."]}, "run_times": {"this_property": ["r²SCAN+SOC single point with band energies (24 atoms, 36 k-points, with a search for the band edges): 8.3 min on 16 vCPUs (AMD EPYC)."]}}